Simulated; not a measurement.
{"formula": "TlHgInF2", "space_group": "P2_1/m", "property": "spin–orbit splittings at the band edges", "method": {"name": "r²SCAN with spin–orbit coupling", "program": "dft", "known_error": "In our tests on 11 semiconductors with no atom heavier than tellurium, r²SCAN's split-off energies were typically 5% under the measured ones (in Carrier and Wei, arXiv:cond-mat/0403409), while its gaps are usually too narrow, and its spin splittings have had only one test against measurement (Sakano et al., arXiv:1205.3005)."}, "notes": ["The bands, and so the gap, were made self-consistent with spin–orbit coupling, with no atom moved."], "caution": "The crystal's structure or ground state is in some doubt; see the notes after the results.", "structure": {"cell": {"a": 7.23, "b": 3.656, "c": 8.762, "beta": 106.65}, "sites": [["Tl", "2e", 0.2172, 0.25, 0.43], ["Hg", "2e", 0.556, 0.25, 0.7856], ["In", "2e", 0.1955, 0.25, 0.9223], ["F", "2e", 0.0458, 0.25, 0.6618], ["F", "2e", 1.0055, 0.25, 0.1109]], "relaxed_in": "r²SCAN+rVV10", "starting_structure": "a calculated one from the Alexandria database"}, "values": {"r²SCAN_gap_without_the_coupling_eV": 0.12, "r²SCAN_gap_with_the_coupling_eV": 0.0}, "ground_state": {"method": "r²SCAN+rVV10", "program": "dft", "energy_above_hull_meV_per_atom": 91, "magnetic_order": "none"}, "notes_on_the_results": {"notes": ["With the coupling any gap is under 0.05 eV in this functional, so there are no band edges to tell of.", "HSE06 with the coupling keeps a gap, of 0.11 eV.", "The remaining notes are on the crystal's structure and ground state.", "In r²SCAN+rVV10, a gap as narrow as this crystal's is often half the real one, or less."]}, "run_times": {"this_property": ["r²SCAN single point, 2 runs (10 atoms): 10 s (48 k-points) and 21 s (180 k-points) on 4 vCPUs (Intel Xeon).", "r²SCAN single point with band energies (10 atoms, 120 k-points, bands at 166 k-points): 6 s on 16 vCPUs (Intel Xeon).", "r²SCAN single point with band energies, 2 runs (10 atoms, 120 k-points): 19 s (bands at 23 k-points) and 20 s (bands at 46 k-points) on 4 vCPUs (Intel Xeon).", "r²SCAN+SOC single point with band energies (10 atoms, 60 k-points, with a search for the band edges over many further k-points): 15 s on 16 vCPUs (Intel Xeon).", "Together these used 10 vCPU-minutes."]}}